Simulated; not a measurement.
{"formula": "Na2LiUCl6", "space_group": "R3", "property": "band gap", "method": {"name": "HSE06, without phonons or spin–orbit coupling", "program": "dft", "known_error": "We have no test on such magnets, and in our tests on four magnetic dioxides of actinides HSE06 missed the measured gap by 0.3 eV on average."}, "notes": ["The least direct gap is taken within one spin.", "Spin–orbit coupling, which is left out, splits a partly filled f shell, and may change this gap markedly.", "Coordinates of k are in the reciprocal axes of the conventional cell.", "The remaining notes are on the crystal's structure and ground state.", "The ground state's moments on uranium are the spins alone, without the orbital moments that spin–orbit coupling brings. The real moments on uranium, and their order, may be quite different, or they may vanish.", "r²SCAN+U can choose the wrong magnetic order, or give one to a crystal that really has none."], "caution": "The crystal's structure or ground state is in some doubt; see the notes after the results.", "values": {"band_gap_eV": 3.4, "gap_type": "indirect, but nearly direct", "valence_top_at": "zone-boundary point k = (0.5, 0, 0.5)", "conduction_bottom_at": "zone-boundary point k = (0, 0.5, 1)", "least_direct_gap_eV": 3.41, "least_direct_gap_at": "zone-boundary point k = (0, 0.5, 1)", "band_gap_with_spin_orbit_eV": null, "sizes_of_the_largest_moments_within_atomic_spheres_μB": {"U": 2.71}}, "structure": {"cell": {"a": 6.923, "c": 18.598}, "sites": [["Na", "3a", 0, 0, 0], ["Na", "3a", 0, 0, 0.4981], ["Li", "3a", 0, 0, 0.2031], ["U", "3a", 0, 0, 0.6984], ["Cl", "9b", 0.0343, 0.691, 0.2695], ["Cl", "9b", 0.0425, 0.3625, 0.7732]], "relaxed_in": "r²SCAN+U (U = 1 eV on uranium)", "starting_structure": "a calculated one from the Alexandria database"}, "ground_state": {"method": "r²SCAN+U", "program": "dft", "energy_above_hull_meV_per_atom": 49, "band_gap_eV": 2.64, "band_gap_with_spin_orbit_eV": 2.43, "magnetic_order": "ferromagnetic", "kind_of_order_is_decided_in_this_method": false}, "notes_on_the_results": {"notes": ["Both edges belong to the majority spin.", "HSE06 with spin–orbit coupling isn't set up here for magnets. The change that the coupling makes in r²SCAN+U would leave a gap of 3.19 eV, but what it does to this partly filled shell there needn't hold in HSE06.", "The remaining notes are on the crystal's structure and ground state.", "The magnetic order is undecided, since the lowest states are too close to rank with confidence."]}, "run_times": {"this_property": ["HSE06 single point with band energies, 2 runs (10 atoms, 3×3×3 k-mesh, bands at 5 k-points, spin-polarised): 2.0 to 2.5 min each on 16 vCPUs (Intel Xeon).", "PBEsol+U single point, 5 runs (10 atoms, 16 k-points, spin-polarised): 5 s to 3.0 min each on 4 vCPUs (Intel Xeon), summing to 5.8 min.", "PBEsol+U search for the lowest filling of the orbitals (10 atoms, 16 k-points, spin-polarised, light settings): 99 s on 4 vCPUs (Intel Xeon).", "Together these used 1.7 vCPU-hours."]}}